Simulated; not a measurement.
{"formula": "Cs3VO2(SO4)2", "space_group": "P2/c", "property": "elastic stiffness", "method": {"name": "r²SCAN, from the stresses under small strains with the atoms relaxed, at 0 K", "program": "dft", "known_error": "In our tests of r²SCAN on semiconductors and insulators without moments, the bulk modulus was typically 6% from the measured one (167 crystals), and the shear modulus 4%, mostly too high (57)."}, "notes": ["The remaining notes are on the crystal's structure and ground state.", "In a chromate or an alkali metal's vanadate, the gap in r²SCAN can be too wide, as four were by 15 to 23% in our tests."], "caution": "Some of these results are doubtful; see the notes after them.", "structure": {"cell": {"a": 12.153, "b": 8.791, "c": 12.681, "beta": 110.1}, "sites": [["Cs", "2e", 0, 0.1164, 0.25], ["Cs", "2f", 0.5, 0.3144, 0.25], ["Cs", "4g", 0.0127, 0.2858, 0.9523], ["Cs", "4g", 0.3817, 0.151, 0.8554], ["V", "4g", 0.3229, 0.3231, 0.4746], ["S", "4g", 0.1835, 0.4859, 0.2983], ["S", "4g", 0.238, 0.0252, 0.5611], ["O", "4g", 0.1338, 0.4133, 0.1893], ["O", "4g", 0.1524, 0.397, 0.3876], ["O", "4g", 0.1582, 0.001, 0.1239], ["O", "4g", 0.1511, 0.355, 0.7973], ["O", "4g", 0.191, 0.039, 0.9475], ["O", "4g", 0.2401, 0.2009, 0.5492], ["O", "4g", 0.3157, 0.4675, 0.3459], ["O", "4g", 0.3576, 0.0252, 0.1222], ["O", "4g", 0.3961, 0.1921, 0.4374], ["O", "4g", 0.4109, 0.4154, 0.5797]], "relaxed_in": "r²SCAN", "starting_structure": "a calculated one from the Materials Cloud three-dimensional crystals database, as copied in the data set Massive Atomic Diversity"}, "values": {"bulk_modulus_GPa": null, "shear_modulus_GPa": null, "young_modulus_GPa": null, "poisson_ratio": null, "elastically_stable": null, "elastic_constants_GPa": null, "density_g_per_cm3": 3.52}, "ground_state": {"method": "r²SCAN", "program": "dft", "energy_above_hull_meV_per_atom": 6, "magnetic_order": "none"}, "notes_on_the_results": {"notes": ["A strain of about 1% moves atoms by up to 0.34 Å, too far for the stresses to be taken as linear in it, so there are no reliable elastic constants. The crystal is very soft along that motion, or unstable. Atoms of the site O5, counting that element's sites in the structure's order, move furthest, one of them roughly along [1−11], under the strain ε₅ = −1.5%, ε₆ = +1.5% (x along a and y in the plane of a and b).", "A linear fit to the stresses all the same gives, in GPa, C₁₁ = 30.5, C₁₂ = 11.7, C₁₃ = 15.5, C₂₂ = 23.4, C₂₃ = 17.3, C₃₃ = 28.6, C₄₄ = 8.1, C₅₅ = 9.6, C₆₆ = 3.1, C₁₅ = −0.4, C₂₅ = 2.3, C₃₅ = 3.3, C₄₆ = −1.9 (atoms relaxed under strains of about 1%, x along a and y in the plane of a and b). Hill's mean of those gives a bulk modulus of 18.7 GPa and a shear modulus of 5.9 GPa. These numbers may be far off, and don't count as results."]}, "run_times": {"this_property": ["r²SCAN relaxation in a fixed cell for the elastic constants, 8 runs (64 atoms, 18 k-points): from 2.4 min to 5.0 min (both of those: 8 steps) on 16 vCPUs (Intel Xeon), summing to 27 min."]}}